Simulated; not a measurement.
{"formula": "TaAsO4", "space_group": "P-1", "property": "relaxed structure and formation energy", "method": {"name": "r²SCAN", "program": "dft", "known_error": "On oxides and halides in our tests, it missed measured formation enthalpies by 0.07 eV per atom and volumes by 1% on average. Its competing phases and elements may have used any of our builds. Put on one zero, their energies agreed within 0.13 meV per atom in nine of ten, but about one magnetic run in fifty ended in another state."}, "notes": ["A learned potential took the relaxation's first steps, and DFT finished it. No distortion of lower symmetry was looked for, except any that an order of spins or orbitals brings, so the crystal may be unstable against one.", "The values with spin–orbit coupling rest on a further run, with no atom moved. All the others leave it out.", "The hull is built from a list of measured and predicted phases of these elements, in the same method. Most of those were relaxed by a learned potential and then loosely by DFT, which in a few left the potential's cell as it was.", "In our tests the cohesive energies of 22 transition metals missed by 0.4 eV per atom on average, and a compound carries its elements' errors in proportion.", "A label such as Ta1 counts that element's sites, in the structure's order.", "The formation energy is relative to bcc Ta, black As (not its usual form) and O₂ molecules.", "In a wide-gap oxide of Ti, V, Nb, Ta, Mo or W, the gap in r²SCAN is typically 0 to 15% below the measured edge of absorption, by our tests."], "caution": "Some of these results are doubtful; see the notes after them.", "structure": {"cell": {"a": 5.475, "b": 7.587, "c": 8.067, "alpha": 102.44, "beta": 91.42, "gamma": 93.42}, "sites": [["Ta", "2i", 0.2328, 0.3364, 0.2002], ["Ta", "2i", 0.2464, 0.3317, 0.6786], ["As", "2i", 0.1294, 0.8633, 0.1376], ["As", "2i", 0.2981, 0.875, 0.6684], ["O", "2i", 0.0189, 0.916, 0.8129], ["O", "2i", 0.0654, 0.8124, 0.3346], ["O", "2i", 0.0695, 0.5477, 0.7512], ["O", "2i", 0.1518, 0.2775, 0.954], ["O", "2i", 0.2684, 0.3392, 0.4534], ["O", "2i", 0.3973, 0.1006, 0.6749], ["O", "2i", 0.4462, 0.5391, 0.2115], ["O", "2i", 0.4864, 0.1609, 0.1769]], "relaxed_in": "r²SCAN", "before_relaxation": {"source": "a guess, made by putting other elements into another crystal's structure, and relaxing or resizing it with learned potentials", "space_group": "P-1", "cell": {"a": 5.484, "b": 7.605, "c": 7.987, "alpha": 101.9, "beta": 91.19, "gamma": 93.41}, "sites": [["Ta", "2i", 0.2342, 0.3356, 0.1999], ["Ta", "2i", 0.2453, 0.3375, 0.6828], ["As", "2i", 0.1325, 0.8626, 0.1375], ["As", "2i", 0.3031, 0.8815, 0.667], ["O", "2i", 0.0183, 0.9192, 0.8122], ["O", "2i", 0.0656, 0.8061, 0.3351], ["O", "2i", 0.0726, 0.5552, 0.7525], ["O", "2i", 0.1515, 0.2787, 0.9518], ["O", "2i", 0.2736, 0.343, 0.4549], ["O", "2i", 0.4008, 0.1073, 0.6764], ["O", "2i", 0.4476, 0.5359, 0.206], ["O", "2i", 0.4807, 0.1557, 0.1766]]}}, "values": {"formation_energy_eV_per_atom": -2.307, "energy_above_hull_meV_per_atom": 24, "cohesive_energy_eV_per_atom": 6.01, "band_gap_eV": 3.11, "gap_is_direct": false, "least_direct_gap_eV": 3.22, "density_g_per_cm3": 6.51, "volume_Å3_per_atom": 13.6, "magnetic_order": "none", "formation_energy_with_spin_orbit_eV_per_atom": -2.304, "band_gap_with_spin_orbit_eV": 3.06, "least_direct_gap_with_spin_orbit_eV": 3.15, "dimensions_of_bonding": 3, "is_polar": false, "nearest_neighbours_Å": {"As–O": 1.75, "Ta–O": 1.84}, "neighbours": {"Ta1": "6 O at 1.86 to 2.27 Å [TaO₆ octahedron, uneven bonds, angles 81 to 100°]", "Ta2": "6 O (5 at 1.84 to 1.98 and 1 at 2.41 Å) [TaO₆ octahedron, uneven bonds, angles 70 to 105°]", "As1 and As2": "3 O at 1.75 to 1.94 Å [AsO₃ trigonal pyramid]", "O1": "2 As at 1.87 and 1.94 Å (123° apart) and 1 Ta at 2.27 Å", "O2, O6 and O8": "1 As at 1.75 to 1.77 Å and 1 Ta at 1.96 to 1.98 Å (As–O–Ta 111 to 137°)", "O3 and O5": "2 Ta at 1.84 to 2.04 Å (151 to 171° apart)", "O4": "1 As at 1.86 Å and 2 Ta at 1.97 and 2.41 Å", "O7": "2 Ta at 1.86 and 1.98 Å (144° apart)"}, "shortest_distances_of_other_pairs_Å": {"Ta–Ta": 3.66}, "lowest_mixture_of_other_formulas": [{"formula": "Ta9O21(AsO4)", "space_group": "I-4", "share_of_atoms": 0.648, "formation_energy_eV_per_atom": -2.934, "structure_is_by_analogy": true}, {"formula": "As2O3", "space_group": "P2_1/c", "share_of_atoms": 0.34, "formation_energy_eV_per_atom": -1.265, "structure_is_from": "the Materials Project"}, {"formula": "As", "share_of_atoms": 0.012}], "energy_above_that_mixture_meV_per_atom": 24}, "notes_on_the_results": {"notes": ["Through its 6 O, Ta1 shares corners with 4 Ta (Ta–O–Ta 144 to 171°) and 4 As. Through its 6 O, Ta2 shares an edge with 1 As, and corners with 4 Ta (Ta–O–Ta 144 to 171°) and 1 As. Through its 3 O, As1 shares an edge with 1 Ta, and corners with 2 Ta and 1 As (As–O–As 123°). Through its 3 O, As2 shares corners with 3 Ta and 1 As (As–O–As 123°).", "Another structure of this formula, one from the Materials Project in space group Pnna, lies 28 meV per atom above the crystal.", "Not all of this formula's structures in our list were calculated, and another may lie nearer to the crystal in energy than the one that is 28 meV per atom higher.", "The relaxed crystal is itself among the listed phases, one built by analogy with a form of BiTaO₄.", "No moments survive from a start with parallel spins.", "The band gap is indirect, from Γ to the zone-boundary point k = (0, 0.5, −0.5). The least direct gap lies at Γ. Here k is in the reciprocal axes of the conventional cell."]}, "run_times": {"relaxation_and_ground_state": ["The learned potential PET-MAD, first guess at the structure, which DFT may not use (24 atoms): 12 s on 4 vCPUs (Intel Xeon).", "r²SCAN single point, 2 runs (24 atoms): 15 s (120 k-points) and 17 s (36 k-points, spin-polarised) on 16 vCPUs (AMD EPYC).", "r²SCAN single point (24 atoms, 24 k-points): 15 s on 4 vCPUs (AMD EPYC).", "r²SCAN relaxation (24 atoms, 36 k-points, 9 steps): 20 s on 16 vCPUs (AMD EPYC).", "r²SCAN single point with band energies, 3 runs (24 atoms, 36 k-points): from 9 s (bands at 15 k-points) to 26 s (bands at 140 k-points) on 16 vCPUs (AMD EPYC), summing to 46 s.", "r²SCAN+SOC single point with band energies (24 atoms, 24 k-points, bands at 13 k-points): 23 s on 16 vCPUs (AMD EPYC).", "Together these used 34 vCPU-minutes."]}}